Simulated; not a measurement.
{"formula": "Cs2Ca2BiSb", "space_group": "P4mm", "property": "refractive index and optical absorption", "method": {"name": "r²SCAN with spin–orbit coupling, by independent particles, with the shift that would give HSE06's gap without the coupling, and without excitons, local fields or phonons", "program": "dft", "known_error": "In our tests it missed 15 measured gaps of compounds of Tl, Pb or Bi by 0.4 eV on average, mostly too low, and eight refractive indices were 4% too high."}, "notes": ["Each transition is smeared by 0.1 eV, which limits how well an onset is placed.", "The remaining notes are on the crystal's structure and ground state.", "Without spin–orbit coupling, the gap in r²SCAN+rVV10 of a compound of Pb, Bi or Po can be far wider than the real one, as it is in PbTe and Bi₂Te₃.", "With spin–orbit coupling a gap in r²SCAN+rVV10 is usually too narrow, so it needn't be nearer the real one than the gap without."], "caution": "Some of these results are doubtful; see the notes after them.", "structure": {"cell": {"a": 5.442, "c": 8.81}, "sites": [["Cs", "1a", 0, 0, 0], ["Cs", "1b", 0.5, 0.5, 0.2681], ["Ca", "2c", 0.5, 0, 0.6385], ["Bi", "1a", 0, 0, 0.4442], ["Sb", "1b", 0.5, 0.5, 0.8224]], "relaxed_in": "r²SCAN+rVV10", "starting_structure": "a calculated one from the Open Quantum Materials Database"}, "values": {"refractive_index_at_long_wavelengths": 2.56, "electronic_permittivity": 6.56, "refractive_index_at_589_nm": 3.3, "refractive_index_at_589_nm_by_polarisation": {"across c": 3.27, "along c": 3.37}, "birefringence_at_long_wavelengths": 0.001, "birefringence_at_589_nm": 0.1, "abbe_number": null, "onset_of_direct_absorption_at_1_per_μm_eV": 1.83, "onset_above_band_gap_eV": 0.21, "onset_of_direct_absorption_at_10_per_μm_eV": 2.27, "direct_absorption_at_589_nm_per_μm": 6.3, "efficiency_of_an_ideal_solar_cell_0.5_μm_thick_by_direct_absorption_percent": 24.1}, "ground_state": {"method": "r²SCAN+rVV10", "program": "dft", "energy_above_hull_meV_per_atom": 1, "magnetic_order": "none"}, "notes_on_the_results": {"notes": ["Every transition is moved up by 0.08 eV, which without the coupling would make the least direct gap 2.08 eV, as in HSE06. The coupling narrows r²SCAN's least direct gap by 0.41 eV, to 1.59 eV, which the shift makes 1.67 eV. It narrows r²SCAN's band gap by 0.36 eV, and the same change turns the 1.98 eV in HSE06 into 1.63 eV.", "Some polarisation reaches 1 per μm at 1.78 eV, and at 1.92 eV all of them do, a spread of 0.14 eV. By axis, it is first reached at 1.78 eV across c and 1.92 eV along c.", "Up to 9 eV, the mean ε₂, smoothed by 0.1 eV, has a peak of 11 at 3.2 eV.", "Light of 589 nm lies above the direct gap, so the index there is the real part of a complex one, which we haven't tested and which can change fast with the wavelength. The mean index rises by 0.3616 from 656 to 486 nm, for an Abbe number of 6.4, which doesn't count, since the crystal absorbs at or near those wavelengths.", "Sunlight (AM1.5G) offers 24.7 mA/cm² above the band gap of 1.63 eV, of which a film 500 nm thick on a mirror, with no reflection at its front, absorbs 19.8. With only the radiative loss of a perfect absorber with that gap, a film's efficiency would be 24.1%.", "Without the coupling, by the same functional and shift, absorption would reach 1 per μm at 2.15 eV, which is 0.17 eV above its band gap of 1.98 eV; at 589 nm the absorption would be 0.43 per μm and the index 3.17; a film's efficiency would be 18.2%."]}, "run_times": {"this_property": ["r²SCAN single point, 2 runs (6 atoms): 8 s (36 k-points) and 15 s (150 k-points) on 4 vCPUs (Intel Xeon).", "r²SCAN single point with band energies, 2 runs (6 atoms, 36 k-points): 8 s (bands at 16 k-points) and 12 s (bands at 44 k-points) on 4 vCPUs (AMD EPYC).", "HSE06 single point with band energies (6 atoms, 75 k-points, bands at 5 k-points): 14 s on 16 vCPUs (Intel Xeon).", "r²SCAN+SOC single point with band energies (6 atoms, 36 k-points, with a search for the band edges over many further k-points): 11 s on 16 vCPUs (Intel Xeon).", "r²SCAN+SOC single point with independent-particle optics (6 atoms, 75 k-points, 9,375-point k-mesh for the optics, 176 bands): 15 min on 16 vCPUs (Intel Xeon).", "r²SCAN single point with independent-particle optics (6 atoms, 75 k-points, 9,375-point k-mesh for the optics, 88 bands): 2.2 min on 16 vCPUs (AMD EPYC).", "r²SCAN single point with independent-particle optics (6 atoms, 64 k-points, 88 bands, k·p interpolation between the k-points): 55 s on 4 vCPUs (Intel Xeon).", "Together these used 4.7 vCPU-hours."]}}